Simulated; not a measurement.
{"formula": "BaZnF4", "space_group": "Cmc2_1", "property": "the bulk modulus, at the volume where the RPA's energy is least", "method": {"name": "the RPA on the bulk modulus, starting from the crystal as relaxed in r²SCAN", "program": "VASP 6.6.1; our DFT code", "in_general": "Exact exchange plus correlation in the random-phase approximation (RPA), on r²SCAN's orbitals, at five volumes, without vibrations. The ground state's own method gives the curve's shape. Against measurements listed by Goldzak et al. (2022) and Levämäki et al. (2014), it missed on average by 2% for seven simple insulators, 4% for ten nonmagnetic transition metals and 7% for five soft metals. r²SCAN missed by 3, 8 and 6%. VASP gives the exchange and correlation energies, or our DFT code for a soft metal, and in a check the other repeats them. Our own scripts choose the cells, combine and extrapolate the runs, and fit the curve.", "caveats": ["The error is judged from the energies' scatter and their changes with the settings, and from the error of the volume, on which a modulus depends steeply. It leaves out the RPA's own error."]}, "notes": ["VASP calculated the energy by the RPA, with exact exchange, on r²SCAN's orbitals, at 13.41, 14.09, 14.82, 15.58 and 16.37 Å³ per atom. The cell's shape changes as it does under a slight pressure in r²SCAN. At each volume, r²SCAN relaxed the atoms.", "The error is judged from the energies' scatter and their changes with the settings, and from the error of the volume, on which a modulus depends steeply. It leaves out the RPA's own error. The calculations went as far as 27 k-points."], "caution": "Some of these results are doubtful; see the notes after them.", "values": {"bulk_modulus_by_the_RPA_in_GPa": null}, "structure": {"cell": {"a": 4.212, "b": 14.5, "c": 5.822}, "sites": [["Ba", "4a", 0, 0.1464, 0], ["Zn", "4a", 0, 0.4121, 0.0375], ["F", "4a", 0, 0.0779, 0.5483], ["F", "4a", 0, 0.3012, 0.2396], ["F", "4a", 0, 0.3311, 0.7672], ["F", "4a", 0, 0.4718, 0.3612]], "relaxed_in": "r²SCAN", "starting_structure": "a measured one from the Crystallography Open Database"}, "notes_on_the_results": {"notes": ["Bulk modulus by the RPA: 54 ± 16 GPa, at zero pressure and without vibrations. That is at 14.84 Å³ per atom, where its energy is least.", "This result is too unsure to count as a result, since its error is over 15% of the modulus.", "From the same cells r²SCAN gives 58 GPa, at its own 14.82 Å³ per atom. The two methods' own moduli differ by no more than the error, so this doesn't settle which is the larger.", "Both methods' values here are for a cell whose shape is free, which is Reuss's bound. This crystal yields unevenly, so in r²SCAN Hill's mean, which a ground state's stiffness gives, is about 7% higher. That difference comes from the definition, and not from the method.", "At those volumes the RPA's energy lies 26, 10, 0, 5 and 25 meV per atom above the lowest of them, and r²SCAN's figures are 27, 7, 0, 7 and 26.", "r²SCAN's curve is scaled and tilted to fit the RPA's energies, which scatter about it by 2.5 meV per atom. The symmetry is kept, so nothing here tests whether the crystal is stable."]}, "run_times": {"this_calculation": ["Our DFT code, r²SCAN relaxation in a fixed cell, 10 runs (12 atoms, 216 k-points): from 22 s (5 steps) to 94 s (13 steps) on 16 vCPUs, summing to 6.6 min."]}}